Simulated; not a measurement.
{"formula": "RbHg5Cl11", "space_group": "C2/m", "property": "orbital make-up of the electronic states", "method": {"name": "r²SCAN+rVV10, with Löwdin's projections of the states", "program": "our DFT code", "known_error": "In our tests on 61 crystals, our DFT code and VASP agreed within 0.05 eV on a centre and 1 point on a share nine times in ten, but another choice of orbitals often changes a share by 10 to 60% of itself, and typically moves a centre by 0.1 eV, or by 0.3 for an early metal's d and 0.7 for a metal's p."}, "notes": ["Our DFT code projects the states on free atoms' orbitals, made orthogonal by Löwdin's method, and our own script averages over energy, so counts and shares are approximate.", "A shell's centre is the mean energy of the middle 80% of its filled states, over all its element's atoms, and its marks are the means around their 10% and 90% points. Its count includes its share of the bonds, so a formally empty shell has one too.", "Energies are from the valence-band top, and states are counted down to −17 eV. A shell may have gaps between its marks, so its centre is a mean and needn't be a level. Weight in a distant band can pull a mark far out, and the centre too.", "The shares of the highest filled and the lowest empty state are means over any states that are degenerate with them. Those within 0.3 eV can differ, since a flatter band nearby can outweigh that state.", "These states are calculated without spin–orbit coupling, which would split Hg 5d and Rb 4p.", "The remaining notes are on the crystal's structure and ground state.", "The gap of a halide in r²SCAN+rVV10 is typically 25 to 35% too narrow, by our tests."], "caution": "Some of these results are doubtful; see the notes after them.", "structure": {"cell": {"a": 11.562, "b": 13.905, "c": 6.495, "beta": 118.42}, "sites": [["Rb", "2a", 0, 0, 0], ["Hg", "2b", 0, 0.5, 0], ["Hg", "8j", 0.1856, 0.1704, 0.687], ["Cl", "2c", 0, 0, 0.5], ["Cl", "4i", 0.3487, 0, 0.6043], ["Cl", "8j", 0.0766, 0.2226, 0.2966], ["Cl", "8j", 0.2066, 0.3766, 0.9208]], "relaxed_in": "r²SCAN+rVV10", "starting_structure": "a calculated one from the Materials Project"}, "values": {"filled_shells": {"Rb 4p": {"electrons_per_atom": 6.0, "centre_eV": -8.63, "lower_mark_eV": -8.7, "upper_mark_eV": -8.6}, "Hg 5d": {"electrons_per_atom": 9.9, "centre_eV": -5.3, "lower_mark_eV": -6.1, "upper_mark_eV": -3.8}, "Cl 3p": {"electrons_per_atom": 5.6, "centre_eV": -1.56, "lower_mark_eV": -4.2, "upper_mark_eV": -0.4}}, "shares_within_0.3_eV_of_the_valence_band_top_percent": {"Cl 3p": 87, "Hg 5d": 10, "the rest": 3}, "shares_within_0.3_eV_of_the_conduction_band_bottom_percent": {"Cl 3p": 33, "Hg 5d": 6, "the rest": 62}, "shares_of_the_highest_filled_state_percent": {"Cl 3p": 85, "Hg 5d": 12, "the rest": 3}, "shares_of_the_lowest_empty_state_percent": {"Cl 3p": 31, "Hg 5d": 6, "the rest": 63}}, "ground_state": {"method": "r²SCAN+rVV10", "program": "our DFT code", "energy_above_hull_meV_per_atom": 0, "magnetic_order": "none"}, "notes_on_the_results": {"notes": ["The highest energy at which Rb 4p holds most of the states is −8.52 eV, and the next band begins 2.05 eV above that.", "The rest of the states lies in shells that aren't named, such as most elements' outer s, or in no orbital, as between the atoms. At the conduction-band bottom it is so large that the named shells are a poor description. Most metals' empty p shells aren't projected on, so their neighbours' counts and shares take in part of that weight."]}, "run_times": {"this_property": ["Our DFT code, r²SCAN+rVV10 single point with density of states (17 atoms, 45 k-points, 490-point k-mesh for the density of states): 91 s on 16 vCPUs (Intel Xeon)."]}}